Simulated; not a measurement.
{"formula": "AuPSe4", "space_group": "P-1", "property": "effective masses", "method": {"name": "r²SCAN+rVV10 without spin–orbit coupling or phonons, as the bare bands' conductivity masses, averaged over each edge's carriers at 300 K", "program": "The DFT code and BoltzTraP2 26.3.1", "known_error": "In our tests against HSE06 with spin–orbit coupling, r²SCAN's mean masses were 8% off for the electrons of 12 semiconductors and 13% off for the holes of nine, which were mostly too light."}, "notes": ["A carrier's mass is the harmonic mean over directions.", "The distance to the next band is the least at one k-point, among the states within 0.1 eV of the edge.", "Spin–orbit coupling on its heavy atoms can change the masses markedly.", "Coordinates of k are in the reciprocal axes of the conventional cell."], "caution": "The crystal's structure or ground state is in some doubt; see the notes after the results.", "structure": {"cell": {"a": 6.006, "b": 7.305, "c": 8.067, "alpha": 82.4, "beta": 96.17, "gamma": 80.42}, "sites": [["Au", "1a", 0, 0, 0], ["Au", "1h", 0.5, 0.5, 0.5], ["P", "2i", 0.1959, 0.7225, 0.739], ["Se", "2i", 0.1219, 0.2545, 0.1452], ["Se", "2i", 0.1552, 0.7496, 0.4615], ["Se", "2i", 0.331, 0.9574, 0.8402], ["Se", "2i", 0.4295, 0.4465, 0.7984]], "relaxed_in": "r²SCAN+rVV10", "starting_structure": "a calculated one from the Open Quantum Materials Database"}, "values": {"electron_mass_mₑ": 0.91, "electron_masses_by_direction_mₑ": {"at 13° from [1−1−1]": 0.61, "at 18° from [1−11]": 1.0, "at 6° from [110]": 1.5}, "electron_density_of_states_mass_mₑ": 1.7, "effective_density_of_conduction_states_at_300_K_per_cm3": 5.5e+19, "conduction_bottom_at": "near k = (0.17, 0.13, 0.38)", "distance_to_the_next_conduction_band_eV": 0.07, "hole_mass_mₑ": 1.6, "hole_masses_by_direction_mₑ": {"at 14° from the normal to the ac plane": 1.0, "at 17° from [10−1]": 1.6, "at 26° from a": 3.0}, "hole_density_of_states_mass_mₑ": 1.8, "effective_density_of_valence_states_at_300_K_per_cm3": 6.3e+19, "valence_top_at": "zone-boundary point k = (0.5, 0, −0.5)", "distance_to_the_next_valence_band_eV": 0.42}, "ground_state": {"method": "r²SCAN+rVV10", "program": "dft", "energy_above_hull_meV_per_atom": 0, "magnetic_order": "none"}, "notes_on_the_results": {"notes": ["The remaining notes are on the crystal's structure and ground state.", "The crystal's relaxation moved far from the starting structure.", "At its size, the gap in r²SCAN+rVV10 is typically 20 to 40% too narrow, by our tests, and can be under half the real one."]}, "run_times": {"this_property": ["r²SCAN+rVV10 single point with band energies, 5 runs (12 atoms, 36 k-points): from 12 s (bands at 82 k-points) to 33 s (bands at 320 k-points) on 16 vCPUs (AMD EPYC), summing to 1.9 min.", "r²SCAN+rVV10 single point with band energies (12 atoms, 36 k-points, bands at 1 k-point): 14 s on 4 vCPUs (AMD EPYC).", "BoltzTraP2, band interpolation and Boltzmann transport (12 atoms, 4 bands, 586 irreducible k-points): 8 s on 4 vCPUs (AMD EPYC).", "Together these used 31 vCPU-minutes."]}}